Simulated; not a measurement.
{"formula": "Rb2CaSn2Se4", "space_group": "C2/m", "property": "spin–orbit splittings at the band edges", "method": {"name": "r²SCAN with spin–orbit coupling", "program": "dft", "known_error": "In our tests on 11 semiconductors with no atom heavier than tellurium, r²SCAN's split-off energies were typically 5% under the measured ones (in Carrier and Wei, arXiv:cond-mat/0403409), while its gaps are usually too narrow, and its spin splittings have had only one test against measurement (Sakano et al., arXiv:1205.3005)."}, "notes": ["The bands, and so the gap, were made self-consistent with spin–orbit coupling, with no atom moved.", "The crystal has an inversion, which with time reversal keeps every level twofold, so no band's spins are split.", "Coordinates of k are in the reciprocal axes of the conventional cell."], "caution": "The crystal's structure or ground state is in some doubt; see the notes after the results.", "structure": {"cell": {"a": 17.512, "b": 4.166, "c": 8.73, "beta": 118.1}, "sites": [["Rb", "4i", 0.1149, 0, 0.545], ["Ca", "2a", 0, 0, 0], ["Sn", "4i", 0.3036, 0, 0.9471], ["Se", "4i", 0.1858, 0, 0.2506], ["Se", "4i", 0.462, 0, 0.2039]], "relaxed_in": "r²SCAN+rVV10", "starting_structure": "a calculated one from the Alexandria database"}, "values": {"r²SCAN_gap_without_the_coupling_eV": 1.0, "r²SCAN_gap_with_the_coupling_eV": 0.97, "valence_top_at": "near k = (0, 0.08, 0)", "conduction_bottom_at": "near k = (0.29, 0, −0.04)", "valence_spin_splitting_meV": 0, "valence_spin_splitting_coefficient_α_eV_Å": 0, "conduction_spin_splitting_meV": 0, "conduction_spin_splitting_coefficient_α_eV_Å": 0}, "ground_state": {"method": "r²SCAN+rVV10", "program": "dft", "energy_above_hull_meV_per_atom": 17, "magnetic_order": "none"}, "notes_on_the_results": {"notes": ["Without the coupling, neither edge is a threefold level that lies clear of the other bands, so no split-off energy is given.", "The remaining notes are on the crystal's structure and ground state.", "At its size, the gap in r²SCAN+rVV10 is typically 20 to 40% too narrow, by our tests, and can be under half the real one."]}, "run_times": {"this_property": ["r²SCAN single point, 2 runs (9 atoms): 9 s (40 k-points) and 23 s (135 k-points) on 4 vCPUs (Intel Xeon).", "r²SCAN single point with band energies (9 atoms, 40 k-points, bands at 86 k-points): 10 s on 16 vCPUs (AMD EPYC).", "r²SCAN single point with band energies, 4 runs (9 atoms, 40 k-points): from 15 s to 18 s (both of those: bands at 15 k-points) on 4 vCPUs (Intel Xeon), summing to 67 s.", "r²SCAN+SOC single point with band energies (9 atoms, 40 k-points, with a search for the band edges over many further k-points): 11 s on 16 vCPUs (Intel Xeon).", "Together these used 12 vCPU-minutes."]}}